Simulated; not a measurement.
{"formula": "Fr2NaLaCl6", "space_group": "Fm-3m", "property": "spin–orbit splittings at the band edges", "method": {"name": "r²SCAN with spin–orbit coupling", "program": "dft", "known_error": "In our tests on 11 semiconductors with no atom heavier than tellurium, r²SCAN's split-off energies were typically 5% under the measured ones (in Carrier and Wei, arXiv:cond-mat/0403409), while its gaps are usually too narrow, and its spin splittings have had only one test against measurement (Sakano et al., arXiv:1205.3005)."}, "notes": ["The bands, and so the gap, were made self-consistent with spin–orbit coupling, with no atom moved.", "The crystal has an inversion, which with time reversal keeps every level twofold, so no band's spins are split.", "The remaining notes are on the crystal's structure and ground state.", "Nearly all the compounds of Fr from which the hull is built are copies of like elements' compounds, so a missing competing phase is likelier than usual.", "The gap of a halide in r²SCAN+rVV10 is typically 25 to 35% too narrow, by our tests."], "values": {"r²SCAN_gap_without_the_coupling_eV": 5.35, "r²SCAN_gap_with_the_coupling_eV": 5.28, "valence_top_at": "Γ", "conduction_bottom_at": "Γ", "valence_spin_splitting_meV": 0, "valence_spin_splitting_coefficient_α_eV_Å": 0, "conduction_spin_splitting_meV": 0, "conduction_spin_splitting_coefficient_α_eV_Å": 0}, "structure": {"cell": {"a": 10.942}, "sites": [["Fr", "8c", 0.25, 0.25, 0.25], ["Na", "4a", 0, 0, 0], ["La", "4b", 0.5, 0.5, 0.5], ["Cl", "24e", 0.2477, 0, 0]], "relaxed_in": "r²SCAN+rVV10", "starting_structure": "a guess, made by putting other elements into another crystal's structure, with its cell estimated from like compounds, by learned potentials and a fit to DFT's volumes"}, "ground_state": {"method": "r²SCAN+rVV10", "program": "dft", "energy_above_hull_meV_per_atom": 0, "magnetic_order": "none"}, "notes_on_the_results": {"notes": ["Without the coupling, the valence edge at Γ is a threefold level. With it, the second pair of levels there lies under 1 meV lower than the first, and the third 62 meV lower. The closest fit to one threefold level has a split-off energy of 62 meV. That doesn't count as a value, since without the coupling another level lies only 201 meV beyond it, and may be among those pairs.", "Without the coupling, the conduction edge isn't a threefold level that lies clear of the other bands, so it gets no split-off energy."]}, "run_times": {"this_property": ["r²SCAN single point, 2 runs (10 atoms): 4 s (3×3×3 k-mesh) and 7 s (5×5×5 k-mesh) on 4 vCPUs (AMD EPYC).", "r²SCAN single point with band energies, 2 runs (10 atoms, 3×3×3 k-mesh): 5 s (bands at 2 k-points) and 8 s (bands at 20 k-points) on 4 vCPUs (AMD EPYC).", "r²SCAN+SOC single point with band energies (10 atoms, 3×3×3 k-mesh, with a search for the band edges over many further k-points): 25 s on 16 vCPUs (AMD EPYC).", "Together these used 8.3 vCPU-minutes."]}}